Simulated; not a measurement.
{"material": "amorphous As₇Se₉₃", "nominal_atomic_percent": {"As": 7.0, "Se": 93.0}, "how_its_cells_were_made": "A learned potential (a NEP) cooled 6 melts of about 101 atoms (starting temperature 1200 K) at 0.7 K/ps, under 0.3 GPa, and another, PET-MAD, annealed them. VASP, in r²SCAN+rVV10 without spin, then relaxed each glass's atoms and volume at 0 K. The melts were cooled under a load, which was chosen to bring six trial glasses near their measured densities. So fast a quench leaves more disorder than a real glass has, and the composition may really crystallise or unmix.", "cells": 6, "density": {"method": "The volume that VASP's r²SCAN+rVV10 gave after the learned potential's quench.", "known_error": "It was about 4% under the measured density in 32 chalcogenide glasses and films.", "g_per_cm3": 4.19}, "thermal_conductivity": {"method": "Calculated by the harmonic theory of Allen and Feldman, in r²SCAN+rVV10 without spin, by our plane-wave PAW DFT code. That relaxed each cell's atoms again at its volume, to 0.003 eV/Å, and found its force constants by perturbation theory, at 300 eV and Γ. They were interpolated to 4×4×4 wavevectors, with the long-ranged forces of the Born charges. Those forces are left out in cell 5, where the filled and empty levels at that k-point, which may be a defect's, lie within 0.5 eV, and the levels there are smeared by 0.05 eV. A mode's diffusivity sums its couplings to the others by the heat flux, and we gave that sum's delta function a Gaussian's standard deviation of 0.33 to 0.36 meV, which is four spacings of the lower half of the modes. The modes have Bose–Einstein statistics, and the structure is frozen at every temperature. Anharmonicity, the long free paths of sound waves, any electrons' heat and a film's interfaces are left out.", "known_error": "It usually reads low, and it failed its check on changes. For about 35 chalcogenide glasses and films at room temperature, it gave a median of about 0.75 of the measured value, and 0.6 to 1.15 for eight in ten. Most bulk selenides read about 0.7, as did Ge₂Sb₂Te₅, the best-measured film, while one laboratory's films and two Te-rich glasses mostly read high. It followed the changes among bulk Ge–Ga–Se glasses, but among like tellurides it did worse than assuming none. Other temperatures are unchecked, and many such glasses soften or crystallise below 600 K.", "numerical_tests": "In tests on about ten chalcogenide cells, another k-point moved the value at 300 K by up to 4%, and the recommended 500 eV by about 1% at most. Leaving out the Born charges' forces lowered it by 2 to 6%. VASP's force constants, with our own sum, gave 7% more in one cell. Twice the atoms moved GeSe₂'s by −1 ± 3%.", "cautions": ["Some of these results are doubtful; see the notes after them."], "at_300_k_w_per_m_k": 0.132, "its_standard_error_over_the_cells": 0.003, "by_cell_at_300_k_w_per_m_k": {"1": 0.124, "2": 0.132, "3": 0.145, "4": 0.128, "5": 0.133, "6": 0.128}, "thermal_diffusivity_at_300_k_mm2_per_s": 0.104, "by_temperature_w_per_m_k": {"100 K": 0.122, "150 K": 0.127, "200 K": 0.13, "250 K": 0.131, "300 K": 0.132, "400 K": 0.132, "500 K": 0.133, "600 K": 0.133}, "notes_on_the_results": {"cautions": ["In cell 4, some interpolated modes away from Γ are imaginary, and are left out."]}}, "minimum_thermal_conductivity": {"method": "Cahill and Pohl's formula, for comparison, with the speeds of sound from Voigt's averages of VASP's r²SCAN+rVV10 elastic constants. For those a learned potential proposed how the ions follow a strain.", "known_error": "It reads high. For about 35 chalcogenides, the value at 300 K was a median 1.3 times the measured one, and 1.1 to 2.1 for eight in ten. Such cells' Young's moduli average about 14% under the measured ones, so the speeds are probably a little low.", "longitudinal_and_transverse_speeds_km_per_s": [1.95, 1.03], "at_300_k_w_per_m_k": 0.22, "at_high_temperature_w_per_m_k": 0.23}, "thermodynamics": {"method": "Our harmonic sums over the same r²SCAN+rVV10 modes of our DFT code, at constant volume.", "known_error": "They weren't checked against measurements. They leave out anharmonicity, expansion, the glass transition and the configurational entropy.", "heat_capacity_j_per_g_k": {"100 K": 0.23, "150 K": 0.268, "200 K": 0.287, "250 K": 0.297, "300 K": 0.303, "400 K": 0.309, "500 K": 0.312, "600 K": 0.313}, "vibrational_entropy_at_300_k_j_per_k_and_mole_of_atoms": 44.9, "zero_point_energy_mev_per_atom": 24.3}, "vibrations": {"method": "Our sums over the same harmonic r²SCAN+rVV10 modes and Allen–Feldman diffusivities of our DFT code, with the cells pooled. A participation ratio is 1 where all atoms share a mode's energy equally.", "known_error": "They weren't checked against measurements. In four cells of various glasses, VASP's wavenumbers agreed within about 5 cm⁻¹ (root mean square). So small a cell describes the lowest band poorly, and overstates a localised mode's participation ratio.", "columns": ["per cent of the modes", "their mean diffusivity in mm²/s", "per cent of the conductivity at 300 K", "their mean participation ratio at Γ", "per cent of the infrared intensity at Γ, by the Born charges of cells 1, 2, 3, 4 and 6"], "by_wavenumber_per_cm": {"0 to 20": [4.7, 0.342, 16.3, 0.45, 0.4], "20 to 40": [12.2, 0.23, 28.3, 0.51, 1.8], "40 to 60": [12.8, 0.166, 21.3, 0.5, 3.1], "60 to 80": [10.1, 0.12, 12.1, 0.45, 4.5], "80 to 100": [8.8, 0.097, 8.4, 0.38, 5.8], "100 to 120": [8.9, 0.072, 6.3, 0.33, 5.7], "120 to 140": [6.7, 0.034, 2.2, 0.21, 4.2], "140 to 160": [1.4, 0.008, 0.1, 0.07, 4.4], "160 to 180": [0.2, 0.0, 0.0, 0.03, 0.1], "180 to 200": [0.9, 0.01, 0.1, 0.03, 7.4], "200 to 220": [4.7, 0.014, 0.6, 0.1, 14.0], "220 to 240": [7.8, 0.024, 1.7, 0.17, 22.3], "240 to 260": [9.2, 0.017, 1.4, 0.15, 13.9], "260 to 280": [9.9, 0.012, 1.0, 0.12, 10.6], "280 to 300": [1.7, 0.002, 0.0, 0.04, 1.7], "300 to 320": [0.1, 0.0, 0.0, 0.02, 0.0]}}, "dielectric_response": {"method": "Perturbation theory in r²SCAN+rVV10 by our DFT code, on one shifted k-point, with the ions' part from the harmonic modes at Γ. One soft mode can dominate that part in a cell, so these are medians over cells 1, 2, 3, 4 and 6.", "known_error": "These weren't checked against measurements, and defect levels in a quenched cell's gap can inflate them. In 99 chalcogenide cells the electronic constant was a median 6% above that of a method in VASP, and the static one 9%. In cells 1 and 6, the program warned that the k-points may be too few for this response.", "electronic_dielectric_constant": 7.42, "static_dielectric_constant": 9.31, "mean_born_charges_e": {"As": 1.46, "Se": -0.1}}, "run_times": ["r²SCAN+rVV10 relaxation, perturbation theory with a field and Allen–Feldman sums in our DFT code, 5 runs (98 to 104 atoms): 1,025 to 3,192 s each on 16 vCPUs (AMD EPYC).", "r²SCAN+rVV10 relaxation, perturbation theory and Allen–Feldman sums in our DFT code (103 atoms): 2,715 s on 16 vCPUs (AMD EPYC)."]}